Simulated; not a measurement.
{"formula": "LiInTeSe", "space_group": "I2_12_12_1", "property": "refractive index and optical absorption", "method": {"name": "r²SCAN+rVV10 by independent particles, moved to HSE06's gap, without excitons, local fields, phonons or spin–orbit coupling", "program": "dft", "known_error": "In our tests on 54 crystals with direct gaps over 1.2 eV, it missed the refractive index measured below the gap by 3% on average, while Abbe numbers were about a quarter too high, and absorption near the edge was often only half the measured."}, "notes": ["The onsets share the error of HSE06's gap. In our tests on 150 semiconductors to which it gave 1 to 4 eV, HSE06 missed the measured gap by 0.3 eV on average, and was up to about 1 eV too narrow in ionic ones.", "The remaining notes are on the crystal's structure and ground state.", "The gap in r²SCAN+rVV10 is typically 20 to 30% too narrow, by our tests.", "With spin–orbit coupling a gap in r²SCAN+rVV10 is usually too narrow, so it needn't be nearer the real one than the gap without."], "caution": "Some of these results are doubtful; see the notes after them.", "values": {"refractive_index_at_long_wavelengths": 2.48, "electronic_permittivity": 6.14, "refractive_index_at_589_nm": 2.74, "refractive_index_at_589_nm_by_polarisation": {"along a": 2.77, "along b": 2.72, "along c": 2.73}, "birefringence_at_long_wavelengths": 0.03, "birefringence_at_589_nm": 0.043, "abbe_number": null, "onset_of_direct_absorption_at_1_per_μm_eV": 2.42, "onset_above_band_gap_eV": 0.02, "onset_of_direct_absorption_at_10_per_μm_eV": 3.06, "direct_absorption_at_589_nm_per_μm": 0, "efficiency_of_an_ideal_solar_cell_0.5_μm_thick_by_direct_absorption_percent": 13.8}, "structure": {"cell": {"a": 6.11, "b": 6.318, "c": 12.053}, "sites": [["Li", "4c", 0, 0.25, 0.1033], ["In", "4c", 0, 0.25, 0.622], ["Te", "4a", 0.7751, 0, 0.25], ["Se", "4b", 0.25, 0.9927, 0]], "relaxed_in": "r²SCAN+rVV10", "starting_structure": "a calculated one, made by putting other elements into a structure from the Materials Project or the Crystallography Open Database and relaxing it with the learned potential PET-OMat"}, "ground_state": {"method": "r²SCAN+rVV10", "program": "dft", "energy_above_hull_meV_per_atom": 10, "magnetic_order": "none"}, "notes_on_the_results": {"notes": ["Every transition is moved up by 0.41 eV, which makes the least direct gap 2.40 eV, as in HSE06. That is also its band gap.", "The transition across r²SCAN+rVV10's least direct gap, at Γ, is allowed: its Kane energy 2|p|²/m is 7.62 eV, as a mean over polarisations (7.9 along a, 6.7 along b and 8.3 along c). That is summed over the 3 transitions within about 0.03 eV of the lowest.", "The polarisations' onsets lie close together: their spread, from where one reaches 1 per μm to where all do, is 0.01 eV.", "Up to 9 eV, the mean ε₂, smoothed by 0.1 eV, has peaks of 6.5 at 3.6 eV and 9.3 at 5.6 eV.", "The mean index rises by 0.3066 from 656 to 486 nm, for an Abbe number of 5.7, which doesn't count, since the crystal absorbs at or near those wavelengths.", "Sunlight (AM1.5G) offers 7.5 mA/cm² above the band gap of 2.40 eV, of which a film 500 nm thick on a mirror, with no reflection at its front, absorbs 7.1. With only the radiative loss of a perfect absorber with that gap, a film's efficiency would be 13.8%.", "Spin–orbit coupling, which is left out, narrows the least direct gap by 0.25 eV, and may move the onsets by as much."]}, "run_times": {"this_property": ["HSE06 single point with band energies (8 atoms, 48 k-points, bands at 2 k-points): 18 s on 16 vCPUs (Intel Xeon).", "r²SCAN+rVV10 single point with independent-particle optics (8 atoms, 75 k-points, 90 bands, k·p interpolation between the k-points): 71 s on 4 vCPUs (Intel Xeon).", "r²SCAN+rVV10 single point with independent-particle optics (8 atoms, 75 k-points, 1 k-point for the optics, 16 empty bands): 36 s on 4 vCPUs (Intel Xeon).", "Together these used 12 vCPU-minutes."]}}